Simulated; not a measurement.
{"formula": "LaCuIn", "space_group": "P-62m", "property": "surface energy and work function", "of": {"face": "(1 1 -2 1)", "terminations": ["half a plane of CuIn, with La at 0.49 Å beneath it as cut", "half a plane of CuIn, with 2 Cu at 1.39 Å beneath it as cut"]}, "method": {"name": "r²SCAN on a slab", "program": "dft", "known_error": "In our r²SCAN tests, work functions were 0.2 eV too low on average and up to 0.7 (37 faces of 16 crystals), and five elements' mean surface energies within 21% of measurement; compounds' are untested."}, "notes": ["The surface stress is rough: in our test on one face of a metal, it went from 0.8 to 1.9 N/m with the mesh and the thickness.", "The cut leaves half of one plane on each side, and a face that ends in a whole plane can have very different values.", "The cut breaks 13.4 La–In (3.35 to 3.48 Å), 10.0 La–Cu (3.11 to 3.17 Å), 8.0 Cu–In (2.80 to 2.94 Å), 5.3 La–La (3.94 Å) and 1.3 In–In (3.15 Å) bonds per nm², for the two new faces together.", "The slab's two sides differ, so its energy and stress are their means, and any pair of numbers is in the order of the terminations.", "The slab is bare and stoichiometric. A learned potential (PET-OMat) chose its cut and starting positions, from which r²SCAN relaxed it, with its middle held. A reconstruction may have been missed, and no other thickness was tried."], "values": {"mean_surface_energy_J_per_m2": 1.03, "work_function_eV": [3.44, 3.39], "mean_tensile_surface_stress_averaged_over_directions_N_per_m": 1.0, "outer_atoms_move_out_from_slab_middle_A": [{"In": -0.16, "Cu": -0.27}, {"In": -0.07, "Cu": -0.34}]}, "structure": {"cell": {"a": 7.578, "c": 4.257}, "sites": [["La", "3f", 0.4182, 0, 0], ["Cu", "1a", 0, 0, 0], ["Cu", "2d", "1/3", "2/3", 0.5], ["In", "3g", 0.7598, 0, 0.5]], "relaxed_in": "r²SCAN", "starting_structure": "a calculated one from the Open Quantum Materials Database", "slab": {"atoms": 72, "thickness_A": 11.3, "surface_cell": {"a": 8.69, "b": 17.38, "gamma": 81.9}}}, "ground_state": {"method": "r²SCAN", "program": "dft", "energy_above_hull_meV_per_atom": 2, "magnetic_order": "none"}, "notes_on_the_results": {"notes": ["Another cut of this face gives 0.98 J/m², as the mean of its two sides."]}, "run_times": {"this_property": ["The learned potential PET-OMat, first guess at the structure, which DFT may not use (9 atoms): 10 s on 4 vCPUs (Intel Xeon).", "The learned potential PET-OMat, screening and relaxations of candidate slabs, 3 runs (at most 112 atoms): from 22 s (1 face) to 2.1 min (11 faces) on 16 vCPUs (Intel Xeon), summing to 3.0 min.", "r²SCAN relaxation in a fixed cell, 4 runs (cell with vacuum): from 35 s (27 atoms, 25 k-points, 5 steps) to 8.8 min (72 atoms, 15 k-points, 5 steps) on 16 vCPUs (AMD EPYC), summing to 12 min.", "r²SCAN single point, 5 runs: from 36 s (27 atoms, 64 k-points, cell with vacuum) to 7.8 min (72 atoms, 28 k-points, cell with vacuum) on 16 vCPUs (AMD EPYC), summing to 14 min.", "r²SCAN single point, 3 runs (9 atoms): from 48 s (1,024 k-points) to 2.6 min (1,127 k-points) on 4 vCPUs (AMD EPYC), summing to 5.7 min.", "Together these used 8.1 vCPU-hours.", "These runs were for 4 cuts of its faces together."]}}